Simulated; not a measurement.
{"formula": "AuSn3Se2", "space_group": "I4/mmm", "property": "Mössbauer parameters", "of": {"nucleus": "119Sn"}, "method": {"name": "r²SCAN+rVV10", "program": "dft", "known_error": "In our tests its isomer shifts missed 27 measured ones by 0.12 mm/s on average, and its splittings were typically a quarter off, and too large for tin(II)."}, "notes": ["The parameters are for atoms at rest. Velocities are for the γ ray of 23.87 keV. The splitting has the sign of eQVzz, for the excited level's tabulated quadrupole moment Q of −132 mb (Stone, IAEA, INDC(NDS)-0833, 2021). A site's number counts its element's sites in the structure's order.", "The isomer shift is against CaSnO₃ or SnO₂, from the density at the nucleus by a straight line that is fitted to the measured shifts of 27 sites. How well it ranks similar crystals hasn't been tested.", "Spin–orbit coupling is left out, which can move the gradients at and beside Au and Sn. In our tests it moved some heavy elements' by next to nothing, and Bi's in Bi₂Se₃ by over half."], "values": {"sites": {"Sn1": {"isomer_shift_mm_per_s": 2.82, "quadrupole_splitting_mm_per_s": -1.48, "Vzz_1e21_V_per_m2": 17.8, "asymmetry": 0, "Vzz_axis": "along c (towards a neighbouring Se)"}, "Sn2": {"isomer_shift_mm_per_s": 3.2, "quadrupole_splitting_mm_per_s": 1.13, "Vzz_1e21_V_per_m2": -13.6, "asymmetry": 0, "Vzz_axis": "along c (along its bonds to Au and Se)"}}, "mean_isomer_shift_mm_per_s": 3.07}, "structure": {"cell": {"a": 4.115, "c": 17.504}, "sites": [["Au", "2a", 0, 0, 0], ["Sn", "2b", 0, 0, 0.5], ["Sn", "4e", 0, 0, 0.1592], ["Se", "4e", 0, 0, 0.3268]], "relaxed_in": "r²SCAN+rVV10", "starting_structure": "a calculated one from the Alexandria database"}, "ground_state": {"method": "r²SCAN+rVV10", "program": "dft", "energy_above_hull_meV_per_atom": 44, "magnetic_order": "none"}, "notes_on_the_results": {"notes": ["By Löwdin's projections, Sn1's valence shell holds 1.79 s and 2.36 p electrons, of which the p orbital along the axis of Vzz holds 0.59 electrons, and the two across it 0.88 each on average; Sn2's valence shell holds 1.79 s and 1.97 p electrons, of which the p orbital along the axis of Vzz holds 0.78 electrons, and the two across it 0.59 each on average. These counts move charge from anions to cations, so they compare only between sites with like neighbours, and to about 0.03 electron. In our tests such counts followed large changes of a gradient, but not always those of about 10%. In a few test crystals an s electron was worth about +3.6 mm/s of shift, and a p electron −0.4."]}, "run_times": {"this_property": ["r²SCAN+rVV10 single point with electric field gradients, 2 runs (6 atoms): 8 s (1,600 k-points) and 12 s (2,700 k-points) on 16 vCPUs (AMD EPYC).", "r²SCAN+rVV10 single point (6 atoms, 576 k-points): 18 s on 4 vCPUs (AMD EPYC).", "Together these used 6.5 vCPU-minutes."]}}